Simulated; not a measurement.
{"what": "The least recoil energy that knocks HfF off a surface, as in sputtering and in the ion step of plasma atomic layer etching", "surface": "a rearranged form of amorphous HfO₂ with F, then modified (added HF: 4 in the cell, or 3.3 per nm²)", "kick": "It's given to the group HfF, led by its Hf, along the outward normal. All its atoms get the same velocity, whereas a real collision usually hits one. Of a recoil of the Hf alone, only 90% would be the motion of the group as a whole, so its threshold could be quite different.", "series": "Other records change the material, its ending, the modifier, its coverage, the kicked atoms or the angle.", "method": "Born–Oppenheimer molecular dynamics in plane-wave PAW DFT, with r²SCAN in VASP, a cutoff of 400 eV and no dipole correction. It has Γ alone, Gaussian smearing of 0.08 eV, whose free energy it follows, and the PAW files F, H, Hf_pv and O.", "search": "The kicked atoms are given one common velocity, and the rest start still, at 0 K. Velocity Verlet moves them on VASP's forces, with no thermostat and a time step that keeps each move under about 0.1 Å. As bonds stretch, the electrons are solved again from spin-polarised starts, and a lower state is taken. A trial near the threshold then goes back to about where that state became the lower. The energy that it still gains is added to the outward motion of the kicked atoms and their ligands. A trial ends once the leading atom has turned back, or has come clear, with whatever it carries, by 2.5 Å more than the covalent radii's sum and at least 4 Å, or by 0.8 Å less once it's over the whole slab and pulled by under 0.2 eV/Å. One that does neither in 1.6 ps or 700 steps, or that nears the slab's next image, counts as not leaving. One that is clear counts as leaving if it has energy to spare. That is its kinetic energy along the normal, less the binding that remains and the numerical drift of the total energy, of which a hot molecule, or one with atoms that weren't kicked, is charged only its rise's share. The binding comes from the slab and the fragment calculated apart, each neutral and as it stands. Kicks are tried until one that takes it off and one that doesn't lie within 6%. That assumes that a stronger kick never does less, which can fail where the atom runs into others or can take them with it. Where that seemed likely, a weaker kick was tried too.", "limits": "This is one site and one direction, and counts only the first flight. What leaves is taken to be neutral, and the electrons stay in their lowest state that was found. Their total spin is free to change, which a real flight may be too quick for, and would then cost more. There are no vibrations, which would spread the threshold, and no spin–orbit coupling, which would lower it for a heavy open-shell atom. It isn't the ion energy at which sputtering begins, since an ion passes on only part of its energy, and that has to be turned outwards.", "check_against_measurements": "Three thresholds in r²SCAN were checked against electron-beam damage. A threshold's largest part is the energy to free an atom, which was checked by 24 elements' cohesive energies, without zero-point or spin–orbit terms. In r²SCAN those are a mean of 0.36 eV (6%) off, and the differences between elements 0.51 eV (25%), of which 94% have the right sign. The three thresholds meet the marks that were set beforehand, and those differences miss theirs, of 20%. Neither check has a surface of this sort, so it's unchecked.", "slab": "Hf₂₈F₁₂H₁₀O₅₅, over 119 Å². The slab was cut from a glass that the learned potential PET-MAD-S 1.6 quenched from the melt, and that r²SCAN+rVV10 relaxed to zero stress. Its lower part is held, and carries three split water molecules. That potential placed the water, and annealed the slab, and r²SCAN+rVV10 then chose among several forms. The top's F atoms took the places of the hydroxyls from four split water molecules. This is one patch of 1.2 nm² of one glass, whose sites differ from each other and from other patches'. All that, and any count in its name, describes the surface as it was first made. A further search with nothing added, on learned potentials and then in DFT, found a rearranged form, which is the start here. Its energy against the first, in eV a cell, is -0.29 in r²SCAN+rVV10, -0.28 in RPBE and -0.23 in rev-vdW-DF2. Back bonds broken: 5 Hf–F and 4 Hf–O. New ones: 3 Hf–O and 4 Hf–F. A real surface needn't have this form. The modified layer is the lowest, in r²SCAN+rVV10 in our DFT code, of those that learned potentials proposed after 7,549 trial structures. A plasma leaves a layer that is less ordered, and often thicker. Its lattice is r²SCAN+rVV10's, from our DFT code. Its free atoms were relaxed in r²SCAN in VASP, to a largest force of 0.03 eV/Å.", "threshold_in_r²SCAN": {"eV": 8.59, "between_eV": [8.363, 8.823], "found": "as the middle of those two kicks, to within 2.7%", "the_Hf_leaves_just_above_it_as": "HfF₄"}, "the_kicked_atoms": {"about": "In r²SCAN, before the kick. Bonds are judged by distance, up to 1.25 times the covalent radii's sum, but none is counted between a compound's cations, and only one for an H on a non-metal. Bader's charges scatter by about 0.1 e between like atoms.", "kicked_mass_Da": 197.5, "depth_of_the_Hf_under_the_highest_atom_Å": 3.06, "bonds_to_the_rest_Å": {"Hf–O": [2.06, 2.06, 2.09], "Hf–F": [2.16, 2.2, 2.25]}, "bonds_within_the_group_Å": {"Hf–F": [1.97]}, "in_the_way": "Going straight, a kicked Hf would pass 2.38 Å from H 102. They're 3.36 Å apart at rest, and their covalent radii sum to 2.06.", "Bader_charges_e": {"the_kicked_Hf": 2.74, "the_whole_group": 2.01, "mean_of_the_atoms_that_hold_it": {"F": -0.74, "O": -1.27}}, "the_slab's_gap_on_these_k_points_eV": 4.41}, "frozen_removal_energy": {"about": "The energy to take the kicked atoms far away with every atom frozen, theirs and the slab's, as single points on the r²SCAN structure. The slab and the free atoms are each neutral, and each the lowest that a few starting spins led to. The other methods start from r²SCAN's electronic states, and only rVV10 has long-range dispersion. Nothing relaxes, so it's more than a desorption energy.", "eV": {"r²SCAN": 21.48, "r²SCAN+rVV10": 21.84, "PBEsol": 21.05, "RPBE": 18.81, "HSE06": 21.41}, "the_methods": "agree that it costs energy", "spread_eV": 3.03, "spread_%_of_r²SCAN's": 14.1, "moments_in_r²SCAN_μB": {"free HfF": 1, "the slab that is left": 3.0}}, "trials_in_r²SCAN": [{"kick_eV": 7.122, "outcome": "the Hf turned back", "after_fs": 231, "steps_calculated": 154, "highest_rise_of_the_group's_centre_Å": 1.73, "drift_of_the_total_energy_%_of_the_kick": 4.3}, {"kick_eV": 7.927, "outcome": "the Hf turned back", "after_fs": 442, "steps_calculated": 295, "highest_rise_of_the_group's_centre_Å": 2.19, "drift_of_the_total_energy_%_of_the_kick": 7.4}, {"kick_eV": 8.363, "outcome": "the Hf turned back", "after_fs": 745, "steps_calculated": 497, "highest_rise_of_the_group's_centre_Å": 2.75, "drift_of_the_total_energy_%_of_the_kick": 12.8}, {"kick_eV": 8.823, "outcome": "HfF₄ leaves", "after_fs": 988, "steps_calculated": 659, "highest_rise_of_the_group's_centre_Å": 4.75, "binding_that_remains_eV": -0.03, "spare_eV": 0.02, "drift_of_the_total_energy_%_of_the_kick": 16.8}, {"kick_eV": 9.82, "outcome": "HfF₄ leaves", "after_fs": 604, "steps_calculated": 403, "highest_rise_of_the_group's_centre_Å": 5.37, "binding_that_remains_eV": 0.0, "spare_eV": 0.46, "drift_of_the_total_energy_%_of_the_kick": 9.2}, {"kick_eV": 10.36, "outcome": "HfF₄ leaves", "after_fs": 438, "steps_calculated": 292, "highest_rise_of_the_group's_centre_Å": 4.82, "binding_that_remains_eV": 0.13, "spare_eV": 0.71, "drift_of_the_total_energy_%_of_the_kick": 6.4}, {"kick_eV": 10.93, "outcome": "HfF₄ leaves", "after_fs": 456, "steps_calculated": 304, "highest_rise_of_the_group's_centre_Å": 5.48, "binding_that_remains_eV": 0.14, "spare_eV": 1.0, "drift_of_the_total_energy_%_of_the_kick": 6.1}, {"kick_eV": 18.22, "outcome": "HfF₄ leaves", "after_fs": 198, "steps_calculated": 132, "highest_rise_of_the_group's_centre_Å": 5.45, "kinetic_energy_along_the_normal_eV": 8.02, "binding_that_remains_eV": 0.04, "spare_eV": 7.74, "drift_of_the_total_energy_%_of_the_kick": 2.8}, {"kick_eV": 30.37, "outcome": "HfF₄ leaves", "after_fs": 146, "steps_calculated": 98, "highest_rise_of_the_group's_centre_Å": 5.69, "kinetic_energy_along_the_normal_eV": 18.29, "binding_that_remains_eV": 0.16, "spare_eV": 17.73, "drift_of_the_total_energy_%_of_the_kick": 2.0}], "the_slowest_flight_that_left": {"about": "In r²SCAN, after the kick of 8.823 eV. The rise, the kinetic energy and the pull are along the normal, for the centre of mass of the kicked atoms with any ligands that hung on them, less any that have broken away. Their moment is that within the PAW spheres, which hold only part of it.", "columns": ["fs", "rise_Å", "kinetic_energy_eV", "the_cell's_potential_energy_eV", "pull_back_eV_per_Å", "moment_μB"], "rows": [[19.3, 0.54, 6.56, 1.95, 6.63, 0.0], [41.8, 1.02, 3.37, 4.08, 5.64, 0.0], [74.8, 1.51, 1.53, 5.83, 2.4, 0.0], [124.3, 2.01, 0.74, 6.93, 1.14, 0.0], [197.8, 2.5, 0.21, 7.08, 1.74, 0.0], [347.8, 3.0, 0.13, 7.36, -0.13, 0.0], [560.8, 3.5, 0.03, 7.12, 0.73, 0.0], [746.8, 4.0, 0.08, 7.8, 1.39, 0.0], [916.3, 4.5, 0.17, 7.45, -0.74, 0.0]], "hardest_pull_eV_per_Å": 6.92, "at_a_rise_of_Å": 0.68, "as_HfF₄_comes_clear": {"angle_from_the_normal_deg": 36, "kinetic_energy_of_its_sideways_motion_eV": 0.06, "kinetic_energy_of_its_rotation_and_vibration_eV": 0.55, "kinetic_energy_of_the_slab_eV": 2.22, "largest_move_of_an_atom_of_the_slab_Å": 4.22}}, "tests_of_the_method": {"The frozen removal energy in r²SCAN on a shifted 2×2 mesh": {"eV": 21.49, "difference_eV": 0.01, "difference_%": 0.0}}, "structure": {"about": "In Å, with atoms counted from 0.", "cell": [[11.045, 0.0, 0.0], [-0.301, 10.819, 0.0], [0.0, 0.0, 27.1]], "symbols": ["O", "O", "O", "Hf", "Hf", "O", "O", "O", "Hf", "O", "Hf", "Hf", "O", "O", "O", "O", "O", "Hf", "O", "Hf", "Hf", "O", "O", "O", "O", "O", "O", "Hf", "O", "O", "Hf", "O", "Hf", "Hf", "O", "Hf", "O", "O", "O", "Hf", "O", "H", "H", "O", "H", "H", "O", "H", "H", "O", "Hf", "O", "O", "O", "O", "O", "Hf", "Hf", "O", "O", "Hf", "O", "O", "Hf", "O", "O", "O", "O", "Hf", "O", "Hf", "O", "Hf", "O", "O", "O", "O", "Hf", "Hf", "Hf", "Hf", "O", "O", "F", "O", "Hf", "O", "O", "F", "O", "Hf", "F", "F", "F", "F", "F", "F", "H", "H", "H", "F", "F", "H", "F", "F"], "positions": [[4.261, 1.958, 4.916], [9.528, 8.735, 4.066], [10.165, 4.413, 4.75], [1.026, 4.792, 4.981], [-0.088, 9.996, 4.558], [4.146, 7.474, 2.655], [6.901, 8.256, 4.61], [1.971, 3.436, 3.627], [3.057, 7.979, 4.209], [5.046, 4.194, 6.951], [2.333, 1.742, 4.914], [5.618, 2.347, 6.356], [9.872, 0.572, 5.287], [7.57, 2.533, 5.751], [1.544, 9.102, 3.87], [0.983, 5.385, 6.872], [2.018, 6.307, 4.3], [8.725, 8.243, 5.782], [9.403, 6.454, 6.39], [8.717, 4.309, 6.109], [5.617, 9.168, 6.042], [10.53, 9.066, 6.431], [4.279, 2.08, 8.061], [5.564, 0.263, 6.567], [1.72, 0.124, 5.932], [3.958, 7.954, 6.117], [6.887, 7.56, 6.973], [8.797, 1.012, 6.78], [7.66, 9.826, 6.836], [9.74, 2.813, 7.216], [-0.152, 6.857, 7.828], [7.726, 4.499, 7.956], [0.732, 10.249, 7.7], [0.517, 3.438, 7.92], [1.548, 3.061, 6.13], [6.206, 5.764, 7.69], [1.466, 8.172, 7.661], [6.846, 1.814, 8.203], [5.192, 9.052, 8.168], [3.387, 7.977, 8.179], [6.962, 5.309, 5.578], [6.879, 6.044, 4.958], [6.892, 8.544, 3.691], [1.034, 0.885, 3.479], [0.503, 1.544, 3.021], [2.618, 3.776, 3.006], [4.565, 9.685, 4.312], [4.377, 10.627, 4.22], [3.936, 6.808, 2.0], [4.172, 6.144, 8.315], [3.964, 3.916, 8.756], [9.392, 8.089, 8.786], [9.988, 0.181, 8.222], [10.35, 5.062, 8.667], [5.779, 4.386, 9.576], [2.768, 10.192, 8.519], [5.297, 0.324, 8.65], [7.326, 8.689, 8.81], [0.979, 1.505, 8.349], [3.867, 2.96, 10.659], [7.509, 3.137, 9.612], [-0.048, 3.12, 10.3], [0.447, 6.901, 9.992], [5.045, 6.299, 13.502], [6.79, 6.821, 9.45], [0.434, 9.852, 9.728], [4.375, 0.336, 10.417], [6.705, 10.435, 9.62], [10.729, 1.024, 9.965], [8.361, 4.718, 10.754], [10.361, 5.119, 10.639], [8.831, 1.767, 10.223], [2.319, 10.188, 10.596], [2.037, 4.011, 9.186], [6.451, 2.058, 11.016], [7.938, 8.572, 10.895], [2.933, 8.19, 10.22], [10.037, 8.573, 10.692], [7.503, 6.598, 11.361], [7.843, 0.393, 11.392], [4.704, 1.601, 12.006], [1.535, 1.161, 10.978], [9.526, 10.475, 11.251], [6.078, -0.014, 12.407], [1.063, 4.999, 11.774], [1.926, 3.16, 11.144], [9.539, 6.782, 11.633], [5.928, 4.687, 14.688], [3.338, -0.117, 12.512], [0.926, 8.616, 11.993], [2.024, 6.821, 11.365], [3.163, 7.299, 12.99], [2.857, 2.468, 12.839], [5.42, 2.388, 13.666], [3.709, 4.926, 13.528], [3.488, 5.605, 10.86], [5.015, 7.346, 15.067], [6.873, 4.724, 14.886], [5.61, 4.721, 10.492], [11.999, 8.916, 12.914], [5.576, 7.523, 11.937], [5.994, 5.133, 11.947], [5.704, 3.765, 14.371], [8.381, 1.17, 13.069], [7.232, 6.61, 13.433]], "held_atoms": [0, 1, 2, 3, 4, 5, 6, 7, 8, 9, 10, 11, 12, 13, 14, 15, 16, 17, 18, 19, 20, 21, 22, 23, 24, 25, 26, 27, 28, 29, 30, 31, 32, 33, 34, 35, 36, 37, 38, 39, 40, 41, 42, 43, 44, 45, 46, 47, 48], "kicked_atoms": [80, 93], "direction_of_the_kick": [0, 0, 1], "moves_of_over_0.2_Å_by_the_end_of_the_trial_at_8.823_eV": {"O 59": [-0.07, 0.2, -0.07], "Hf 63": [-0.37, -1.46, -0.48], "O 74": [0.25, -0.15, 0.09], "Hf 78": [0.1, -0.02, 0.17], "Hf 79": [0.08, -0.37, -0.21], "Hf 80": [-1.59, -1.12, 4.95], "F 83": [-4.55, -0.07, 5.42], "O 87": [-0.63, -1.59, -1.22], "F 88": [0.03, -0.74, 3.13], "O 89": [0.28, 0.06, 0.19], "F 91": [-0.17, -0.82, 0.29], "F 92": [1.83, -1.62, 5.0], "F 93": [-2.75, -0.13, 2.83], "F 94": [-0.81, -1.07, -0.7], "F 95": [0.39, 0.2, 0.23], "F 96": [0.0, -1.55, -0.44], "H 97": [-0.89, -2.62, -3.19], "H 98": [-0.04, 0.13, -0.18], "F 100": [0.22, -0.51, 0.26], "F 101": [0.36, -0.43, 0.03], "H 102": [-1.04, -1.38, -0.73], "F 103": [-1.46, -1.61, -0.32], "F 104": [0.8, -0.03, -0.05]}}, "run_times": ["r²SCAN relaxation in VASP (105 atoms): 378 s on 32 vCPUs (AMD EPYC).", "single point in VASP (r²SCAN), 10 runs (100 to 105 atoms): 83 to 1,093 s each on 32 vCPUs (AMD EPYC, Intel Xeon).", "single points of a free atom or molecule in VASP, in several spin states (r²SCAN), 7 runs (2 to 5 atoms): 101 to 870 s each on 16 vCPUs (AMD EPYC, Intel Xeon).", "a leg of a r²SCAN trajectory in VASP, 31 runs (105 atoms): 320 to 4,842 s each on 32 vCPUs (AMD EPYC, Intel Xeon).", "single points in VASP (r²SCAN, r²SCAN+rVV10, PBEsol, RPBE), 2 runs (103 to 105 atoms): 215 to 954 s each on 32 vCPUs (AMD EPYC).", "single points of a free atom or molecule in VASP, in several spin states (r²SCAN, r²SCAN+rVV10, PBEsol, RPBE) (2 atoms): 177 s on 16 vCPUs (AMD EPYC).", "r²SCAN single point in VASP, with Bader's charges by critic2 (105 atoms): 103 s on 32 vCPUs (AMD EPYC).", "single points in VASP (r²SCAN, HSE06), 2 runs (103 to 105 atoms): 1,118 to 3,105 s each on 32 vCPUs (AMD EPYC).", "single points of a free atom or molecule in VASP, in several spin states (r²SCAN, HSE06) (2 atoms): 186 s on 16 vCPUs (AMD EPYC)."]}